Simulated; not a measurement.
{"formula": "P2TeSe6", "space_group": "R3", "property": "piezoelectric response", "method": {"name": "r²SCAN+rVV10, from the Berry phases and stresses of strained cells, the Born charges and the vibrations at Γ, at 0 K, with the response to a field in r²SCAN", "program": "dft", "known_error": "In our tests of r²SCAN on three crystals like wurtzite, d₃₃ was 2 to 20% from the measured one, and a soft crystal's coefficients, or those whose electrons' and atoms' parts largely cancel, can be much further off."}, "notes": ["The coefficients are the independent ones of one domain, in Voigt's notation, with x along a and y in the plane of a and b. e is for a held strain, and d for a free crystal. Both change sign in the inverted crystal.", "The values leave out spin–orbit coupling.", "The remaining notes are on the crystal's structure and ground state.", "The gap in r²SCAN+rVV10 is typically 20 to 30% too narrow, by our tests.", "With spin–orbit coupling a gap in r²SCAN+rVV10 is usually too narrow, so it needn't be nearer the real one than the gap without."], "structure": {"cell": {"a": 6.466, "c": 20.009}, "sites": [["P", "3a", 0, 0, 0], ["P", "3a", 0, 0, 0.112], ["Te", "3a", 0, 0, 0.3881], ["Se", "9b", 0.0106, 0.6709, 0.8098], ["Se", "9b", 0.0183, 0.3342, 0.6357]], "relaxed_in": "r²SCAN+rVV10", "starting_structure": "a guess, made by putting other elements into another crystal's structure, and relaxing or resizing it with learned potentials"}, "values": {"largest_longitudinal_e_C_per_m2": 0.56, "largest_longitudinal_d_pC_per_N": 25.5, "largest_shear_d_pC_per_N": 61.2, "size_of_hydrostatic_d_pC_per_N": 3.7, "largest_longitudinal_g_mV_m_per_N": 94.8, "largest_thickness_coupling_k2_percent": 2.2, "largest_shear_thickness_coupling_k2_percent": 10.1, "largest_clamped_film_e31f_C_per_m2": 0.85, "largest_harvesting_figure_GPa": 2.7, "e_C_per_m2": {"e11": -0.06, "e14": 0.19, "e15": -0.09, "e22": 0.54, "e31": 0.01, "e33": -0.11}, "d_pC_per_N": {"d11": -3.8, "d14": 52.0, "d15": -19.5, "d22": 22.8, "d31": 0.5, "d33": -4.7}, "elastic_constants_GPa": {"C11": 55.8, "C12": 20.4, "C13": 5.8, "C33": 25.5, "C44": 7.8, "C14": -0.5, "C15": -4.9}}, "ground_state": {"method": "r²SCAN+rVV10", "program": "dft", "energy_above_hull_meV_per_atom": 0, "magnetic_order": "none"}, "notes_on_the_results": {"notes": ["The longitudinal e is largest in size along (x, y, z) = (0.88, 0.46, 0.11), at −0.56 C/m². Of that, −0.11 comes from the electrons with the atoms held, and −0.45 from the atoms' shifts, to which the vibration at 141 cm⁻¹ (83% Se and 14% Te, by kinetic energy) gives −0.64.", "A plate's most nearly longitudinal thickness vibration has a coupling k² of up to 2.2%, with the plate's normal along (x, y, z) = (0.86, 0.41, 0.30). Along it, the static permittivity with the cell held is 27.3, and the stiffness against stretching is 48 GPa. A shear thickness vibration's k² is up to 10.1%, with the normal along (x, y, z) = (0.43, 0.68, 0.60). Its motion is along (x, y, z) = (0.82, −0.55, 0.19), with an e of 0.45 C/m² in size and a stiffness at zero field of 9.5 GPa. The static permittivity along that normal is 21.7.", "In a film that its substrate holds in the plane, the transverse coefficient e₃₁,f, which is the charge on its faces for a stretch in the plane, is up to 0.85 C/m² in size, with the film's normal along (x, y, z) = (0.90, 0.44, 0.07). With that normal, e₃₁,f is +0.85 C/m² for a stretch along (x, y, z) = (−0.44, 0.85, 0.29), against +0.01 for one across that. Of the +0.85, +0.17 comes from the electrons with the atoms held, and +0.68 from the atoms' shifts, to which the vibration at 141 cm⁻¹ (83% Se and 14% Te, by kinetic energy) gives +0.58. The harvesting figure e₃₁,f²/ε is up to 2.7 GPa, with the normal along (x, y, z) = (0.84, 0.43, 0.32), where e₃₁,f is 0.82 C/m² in size and the film's relative permittivity is 27.7.", "In size, the largest longitudinal d is 25.5 pC/N, along (x, y, z) = (0.86, 0.44, 0.24). The largest voltage coefficient g of a plate with electrodes on its faces, which is d over the free crystal's permittivity, both along its normal, is 94.8 mV m/N, along (x, y, z) = (0.78, 0.40, 0.48). The largest shear coefficient of any cut is 61.2 pC/N in size, with the field along (x, y, z) = (−0.34, 0.87, 0.36), and the shear in the plane normal to the field. The hydrostatic coefficient, which is the polarisation that an equal pressure on all sides gives, is 3.7 pC/N in size. For a field along the polar axis, in whichever sense gives the larger result, the least of the three principal strain coefficients is −0.5 pC/N. That is no further from zero than its error of 0.8 pC/N, so its sign isn't settled."]}, "run_times": {"this_property": ["r²SCAN+rVV10 finite-difference Γ-point phonons with their ground state (9 atoms, 81 k-points): 98 s on 16 vCPUs (Intel Xeon).", "r²SCAN DFPT permittivity and Born charges with their ground state (9 atoms, 81 k-points, further k-points of its own for the field's response): 45 s on 16 vCPUs (AMD EPYC).", "r²SCAN+rVV10 single point with Berry-phase polarisation (9 atoms, 5×5×5 k-mesh): 27 s on 4 vCPUs (Intel Xeon).", "r²SCAN+rVV10 single point with Berry-phase polarisation, 4 runs (9 atoms, 5×5×5 k-mesh): 14 to 18 s each on 16 vCPUs (Intel Xeon), summing to 64 s.", "Together these used 57 vCPU-minutes."]}}